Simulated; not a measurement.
{"material": "amorphous SiO₂/largely crystalline HfO₂ with an oxide layer of 75% Lu and 25% Ca", "family": "dipole layers between amorphous silica and largely crystalline hafnia", "design": {"dopant": "Ca", "codopant": "Lu", "share": 75}, "added_cations_1e14_per_cm2": {"Ca": 1.81, "Lu": 5.44}, "method": "Learned potentials made this structure. NEP89 quenched the two films, and PET-MAD relaxed them, and then, with every mass set to 25 u, melted the middle of the stack at 5000 K, held it at 3200 K for 4.5 ps, cooled it to 1400 K in 9 ps and then to 100 K, and relaxed it. r²SCAN at 500 eV (PAW, Γ point, dipole correction) then relaxed it for up to 12 steps, towards 0.12 eV/Å. Atoms tagged 0 stayed where the potentials put them, and those tagged 2 moved as one body. The undoped stacks' and crystalline oxides' values were calculated beforehand in the DFT code, with the same PAW files. A threshold shift is the vacuum step of a blank, which is the same stack with a layer of HfO₂, less this stack's.", "check_against_measurements": "This method missed its check: for six elements, differences between mean shifts were 0.32 V off, where 0.25 was allowed and predicting no change gives 0.44. That supports a large change's direction, and not its size. The other quantities are unchecked. No measured shift was compared for Ca. No measured shift was compared for Lu.", "limits": "There is no silicon channel, gate metal or fixed charge, and the layer was put at the interface by hand. The potentials have no explicit long-range electrostatics. PET-MAD's energies favour large dipoles more than r²SCAN's do, so it probably exaggerates differences between layers. The slab's free faces can set its gap. The melt's height is fixed by an assumed volume for each oxide, which the added thickness mostly repeats.", "note": "This is one small glass. Its step scatters from glass to glass by 0.6 to 1.2 V, depending on the layer, so only the mean of many is a prediction. A state's shares are as the DFT code divides it among the atoms, and another division would give other shares.", "zero_of_the_shifts": "The blank only adds HfO₂ to HfO₂, which should shift nothing, yet its vacuum step lies 0.26 ± 0.05 V from that of the stack with no layer, for an unknown cause. So the zero of these shifts is unsure by about that much, and those from the blank were mostly more negative than the measured ones.", "threshold_shift_of_all_cells_V": {"mean": -0.442, "standard_error": 0.078, "cells": 128, "mean_from_the_stack_with_no_layer": -0.178}, "r2SCAN": {"vacuum_step_hafnia_less_silica_eV": -1.605, "slab_gap_eV": 3.631, "highest_filled_state_shares": {"O": 0.93, "Si": 0.02, "Hf": 0.0, "Lu": 0.05, "Ca": 0.0}, "lowest_empty_state_shares": {"O": 0.4, "Si": 0.0, "Hf": 0.6, "Lu": 0.0, "Ca": 0.0}, "threshold_shift_V": 0.21, "largest_force_left_eV_per_angstrom": 0.447, "dopants": {"Ca": {"effective_coordination_number": 5.27, "oxygen_bond_angstrom": 2.389, "share_of_its_oxygens_on_Si": 0.25, "share_of_its_oxygens_on_Hf": 0.58}, "Lu": {"effective_coordination_number": 5.26, "oxygen_bond_angstrom": 2.223, "share_of_its_oxygens_on_Si": 0.64, "share_of_its_oxygens_on_Hf": 0.27}}, "Si_O_Si_bridges": 42, "oxygens_on_one_Si": 12, "O_O_bonds": 0}, "structure_from_the_learned_potentials": {"cell_angstrom": [10.5, 10.5, 29.0], "elements": "O O Si O Si O O O O O Si Si O O O O O O O Si O O Si O O O O O Si O O O O Si O Si O Si O O Si O O O Si O O O Si O Si Si Si Si Si O O O O O O O O O Si Si Si Si O Si O Si O O O Hf O O O O O O O Hf Hf O O O O O Hf Hf O O O O O O Hf Hf O O Hf O Hf O O Hf Hf O Hf Hf O O Hf O Hf O O Hf O O O O O O Hf O Hf O O Hf O O O Hf O Hf Hf O O Hf Hf O Lu Lu Ca Lu O Ca O Lu O O O O O O O Lu O O Lu", "tags": "1110110010000111110001001100101010111010100110110100000000110000011111112122121211122221112122111121111112211221122212222121222211221112112221121111111111111111111", "positions_angstrom": [[10.408, 7.323, 13.243], [9.906, 4.512, 9.169], [1.44, 0.744, 9.507], [2.556, 7.418, 8.83], [0.879, 4.728, 11.518], [6.734, 7.65, 14.504], [2.048, 0.667, 8.003], [3.734, 3.728, 6.069], [1.386, 9.677, 9.84], [0.396, 8.59, 7.785], [4.088, 7.032, 8.48], [5.14, 9.681, 6.95], [4.251, 5.845, 7.392], [1.725, 4.76, 10.061], [3.746, 10.299, 12.485], [9.694, 5.211, 11.491], [0.326, 7.536, 10.376], [9.55, 9.385, 11.943], [7.866, 5.01, 7.68], [4.957, 4.532, 6.754], [5.914, 10.472, 8.152], [8.268, 10.471, 9.339], [1.022, 4.642, 8.643], [4.654, 8.32, 7.69], [6.743, 2.749, 13.062], [6.437, 8.784, 10.277], [7.579, 8.41, 7.981], [7.849, 2.363, 8.42], [8.794, 5.282, 10.109], [9.134, 9.117, 5.908], [3.37, 2.408, 12.799], [1.551, 3.405, 7.731], [7.448, 4.308, 10.035], [1.189, 8.236, 9.133], [7.243, 0.123, 12.609], [0.226, 8.229, 11.918], [7.972, 6.698, 10.092], [7.139, 3.821, 8.5], [1.685, 0.266, 14.026], [9.204, 5.132, 5.537], [2.55, 9.576, 13.383], [6.347, 9.361, 5.875], [3.873, 10.435, 6.277], [3.012, 8.373, 14.366], [8.805, 10.318, 13.052], [7.524, 7.031, 5.794], [6.217, 6.736, 12.065], [10.408, 1.449, 9.532], [2.306, 0.413, 6.419], [2.573, 1.352, 10.527], [7.704, 5.474, 6.132], [7.001, 9.549, 8.975], [0.225, 5.644, 5.925], [2.143, 3.384, 6.189], [7.676, 8.526, 6.355], [5.615, 3.677, 7.97], [6.231, 4.824, 5.725], [2.024, 1.841, 5.686], [5.124, 6.652, 9.681], [8.102, 1.953, 11.005], [0.423, 7.21, 5.469], [0.58, 5.734, 7.519], [1.295, 9.807, 5.754], [1.266, 4.502, 5.36], [0.193, 8.676, 6.194], [6.442, 7.171, 10.549], [6.431, 6.295, 13.649], [8.736, 1.492, 9.549], [8.779, 9.641, 14.555], [6.757, 1.562, 11.979], [5.307, 1.435, 11.217], [3.737, 1.236, 11.726], [9.2, 6.911, 21.805], [0.405, 3.062, 19.693], [7.451, 9.664, 23.579], [5.703, 8.375, 23.199], [3.979, 8.115, 19.842], [2.205, 4.391, 21.615], [5.733, 5.512, 17.953], [3.954, 1.981, 23.638], [9.79, 3.329, 14.727], [7.383, 1.289, 16.249], [3.96, 0.184, 19.926], [9.207, 3.132, 23.203], [0.452, 0.547, 22.104], [5.708, 4.383, 21.618], [0.456, 1.981, 23.632], [9.224, 5.683, 17.978], [0.503, 0.236, 19.991], [5.46, 2.626, 18.428], [9.201, 8.376, 23.197], [9.175, 9.566, 19.52], [3.948, 9.665, 23.573], [7.452, 7.223, 23.626], [2.576, 2.68, 18.485], [2.368, 7.934, 17.916], [3.953, 5.289, 19.893], [7.538, 8.306, 19.53], [7.452, 5.792, 22.099], [7.39, 1.602, 18.192], [5.559, 7.999, 17.855], [1.697, 8.777, 12.226], [5.639, 9.425, 19.466], [0.487, 5.613, 19.892], [2.246, 9.399, 19.447], [3.95, 7.225, 23.625], [3.952, 4.42, 23.571], [2.068, 4.259, 19.553], [0.582, 1.548, 18.278], [0.448, 9.666, 23.57], [3.951, 5.794, 22.099], [7.375, 6.855, 18.146], [7.465, 5.586, 19.938], [7.456, 1.979, 23.64], [3.953, 0.547, 22.111], [0.454, 4.422, 23.566], [3.987, 6.785, 18.352], [5.706, 9.634, 21.62], [2.203, 6.914, 21.801], [5.707, 3.129, 23.206], [2.205, 1.661, 21.817], [7.392, 0.316, 19.902], [5.702, 6.907, 21.809], [8.273, 7.948, 16.813], [2.2, 9.637, 21.615], [9.205, 4.386, 21.616], [2.205, 3.133, 23.201], [5.706, 1.658, 21.824], [3.966, 1.408, 17.655], [9.312, 0.308, 17.965], [9.203, 1.662, 21.819], [7.454, 0.544, 22.112], [0.212, 8.332, 19.178], [0.762, 1.881, 16.343], [2.291, 4.236, 14.772], [2.201, 8.377, 23.194], [2.213, 0.188, 17.945], [5.868, 4.243, 19.521], [0.452, 5.796, 22.093], [7.457, 4.42, 23.574], [9.196, 9.637, 21.618], [9.205, 4.212, 19.423], [0.583, 6.786, 17.936], [0.453, 7.226, 23.621], [4.305, 3.531, 14.363], [8.923, 7.352, 14.799], [6.64, 9.513, 15.777], [1.335, 2.325, 13.851], [5.197, 5.406, 14.163], [0.568, 4.19, 16.232], [5.667, 0.118, 17.839], [1.896, 6.576, 14.206], [1.791, 5.663, 12.388], [0.531, 3.271, 12.116], [4.135, 2.056, 15.892], [7.533, 3.086, 19.71], [9.496, 1.265, 13.342], [0.386, 6.597, 15.932], [9.202, 2.836, 17.846], [8.766, 3.621, 12.96], [7.91, 5.537, 13.791], [2.161, 5.426, 17.886], [9.33, 1.327, 15.526]]}, "structure_after_r2SCAN": {"cell_angstrom": [10.5, 10.5, 29.0], "elements": "O O Si O Si O O O O O Si Si O O O O O O O Si O O Si O O O O O Si O O O O Si O Si O Si O O Si O O O Si O O O Si O Si Si Si Si Si O O O O O O O O O Si Si Si Si O Si O Si O O O Hf O O O O O O O Hf Hf O O O O O Hf Hf O O O O O O Hf Hf O O Hf O Hf O O Hf Hf O Hf Hf O O Hf O Hf O O Hf O O O O O O Hf O Hf O O Hf O O O Hf O Hf Hf O O Hf Hf O Lu Lu Ca Lu O Ca O Lu O O O O O O O Lu O O Lu", "tags": "1110110010000111110001001100101010111010100110110100000000110000011111112122121211122221112122111121111112211221122212222121222211221112112221121111111111111111111", "positions_angstrom": [[10.356, 7.29, 13.089], [9.91, 4.492, 9.159], [1.422, 0.743, 9.488], [2.556, 7.418, 8.83], [0.921, 4.75, 11.488], [7.021, 7.616, 14.651], [2.048, 0.667, 8.003], [3.734, 3.728, 6.069], [1.367, 9.68, 9.83], [0.396, 8.59, 7.785], [4.088, 7.032, 8.48], [5.14, 9.681, 6.95], [4.251, 5.845, 7.392], [1.753, 4.797, 10.033], [3.653, 10.384, 12.49], [9.719, 5.152, 11.477], [0.335, 7.498, 10.331], [9.474, 9.347, 11.749], [7.866, 5.01, 7.68], [4.957, 4.532, 6.754], [5.914, 10.472, 8.152], [8.282, 10.463, 9.301], [1.022, 4.642, 8.643], [4.654, 8.32, 7.69], [6.661, 2.712, 12.992], [6.464, 8.793, 10.29], [7.579, 8.41, 7.981], [7.849, 2.363, 8.42], [8.803, 5.261, 10.108], [9.134, 9.117, 5.908], [3.569, 2.494, 12.624], [1.551, 3.405, 7.731], [7.456, 4.289, 10.041], [1.189, 8.236, 9.133], [7.178, 0.067, 12.634], [0.186, 8.226, 11.832], [7.981, 6.677, 10.103], [7.139, 3.821, 8.5], [1.537, 0.293, 14.032], [9.204, 5.132, 5.537], [2.454, 9.629, 13.358], [6.347, 9.361, 5.875], [3.873, 10.435, 6.277], [3.039, 8.45, 14.286], [8.803, 10.266, 12.892], [7.524, 7.031, 5.794], [6.33, 6.814, 12.144], [10.401, 1.458, 9.52], [2.306, 0.413, 6.419], [2.581, 1.362, 10.473], [7.704, 5.474, 6.132], [7.001, 9.549, 8.975], [0.225, 5.644, 5.925], [2.143, 3.384, 6.189], [7.676, 8.526, 6.355], [5.615, 3.677, 7.97], [6.231, 4.824, 5.725], [2.024, 1.841, 5.686], [5.135, 6.677, 9.711], [8.067, 1.906, 10.975], [0.423, 7.21, 5.469], [0.58, 5.734, 7.519], [1.295, 9.807, 5.754], [1.266, 4.502, 5.36], [0.193, 8.676, 6.194], [6.468, 7.182, 10.586], [6.639, 6.316, 13.717], [8.733, 1.48, 9.52], [8.934, 9.553, 14.369], [6.736, 1.509, 11.916], [5.337, 1.302, 11.094], [3.766, 1.238, 11.621], [9.627, 6.85, 21.424], [0.852, 3.046, 19.313], [7.878, 9.603, 23.198], [6.13, 8.314, 22.818], [4.395, 8.078, 19.468], [2.632, 4.33, 21.234], [6.173, 5.448, 17.609], [4.381, 1.92, 23.257], [10.08, 3.174, 14.551], [7.854, 1.233, 15.885], [4.42, 0.166, 19.553], [9.634, 3.072, 22.822], [0.879, 0.486, 21.724], [6.135, 4.322, 21.238], [0.883, 1.92, 23.251], [9.595, 5.487, 17.591], [0.92, 0.201, 19.624], [5.924, 2.568, 17.999], [9.628, 8.315, 22.816], [9.616, 9.406, 19.0], [4.375, 9.605, 23.192], [7.879, 7.163, 23.245], [3.115, 2.633, 18.253], [2.747, 7.88, 17.569], [4.373, 5.273, 19.52], [7.9, 8.218, 19.327], [7.879, 5.731, 21.718], [7.804, 1.56, 17.817], [6.046, 7.914, 17.572], [1.596, 8.884, 12.192], [6.076, 9.376, 19.096], [0.85, 5.578, 19.533], [2.655, 9.337, 19.097], [4.376, 7.165, 23.244], [4.379, 4.36, 23.19], [2.494, 4.247, 19.162], [1.048, 1.503, 17.965], [0.875, 9.606, 23.189], [4.378, 5.734, 21.718], [7.815, 6.801, 17.935], [7.867, 5.529, 19.573], [7.883, 1.918, 23.259], [4.38, 0.486, 21.73], [0.881, 4.361, 23.186], [4.39, 6.752, 17.988], [6.133, 9.573, 21.24], [2.63, 6.853, 21.42], [6.134, 3.069, 22.825], [2.632, 1.601, 21.436], [7.866, 0.232, 19.447], [6.129, 6.847, 21.428], [9.325, 7.97, 17.163], [2.627, 9.576, 21.234], [9.632, 4.326, 21.235], [2.632, 3.072, 22.82], [6.132, 1.598, 21.443], [4.384, 1.321, 17.355], [9.892, 0.205, 17.501], [9.63, 1.601, 21.438], [7.881, 0.484, 21.731], [0.782, 8.272, 19.108], [1.263, 2.006, 16.088], [2.633, 4.215, 14.649], [2.628, 8.317, 22.814], [2.647, 0.132, 17.591], [6.256, 4.169, 19.131], [0.878, 5.736, 21.712], [7.884, 4.359, 23.193], [9.623, 9.576, 21.238], [9.602, 4.104, 19.098], [0.882, 6.82, 17.702], [0.88, 7.165, 23.24], [4.724, 3.468, 14.165], [9.243, 7.367, 14.776], [6.618, 9.915, 15.132], [1.674, 2.47, 13.788], [5.335, 5.512, 14.222], [0.607, 4.212, 16.089], [6.059, 0.032, 17.434], [2.308, 6.425, 14.168], [1.81, 5.723, 12.334], [0.656, 3.274, 12.065], [4.607, 1.804, 15.517], [7.91, 3.026, 19.381], [9.423, 1.224, 13.123], [0.71, 6.547, 15.664], [9.598, 2.712, 17.569], [8.884, 3.491, 12.921], [8.047, 5.454, 13.81], [2.511, 5.409, 17.536], [9.891, 1.044, 15.268]]}, "run_times": ["melt and quench of 2 cells with the learned potential PET-MAD, 64 runs (163 atoms): 2,431 to 6,362 s each on 4 vCPUs (AMD EPYC, Intel Xeon).", "r²SCAN relaxation, 128 runs (163 atoms): 152 to 1,458 s each on 16 vCPUs (AMD EPYC, Intel Xeon).", "HSE06 single point, 4 runs (163 atoms): 861 to 1,273 s each on 16 vCPUs (AMD EPYC, Intel Xeon)."]}